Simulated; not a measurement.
{"formula": "C15H17NO5S2", "space_group": "P2_1", "property": "band gap", "method": {"name": "HSE06, without phonons or spin–orbit coupling, but for the values that name the coupling", "program": "dft", "known_error": ""}, "notes": ["HSE06's band edges were sought on its k-mesh, at points where the ground state's bands lie at or near their edges, and where its own levels pointed to a narrower gap. So a place that symmetry doesn't fix is usually taken from those bands, and is only rough.", "Coordinates of k are in the reciprocal axes of the conventional cell."], "values": {"band_gap_eV": 3.2, "gap_type": "indirect, but nearly direct", "valence_top_at": "zone-boundary point k = (0.5, 0, 0)", "conduction_bottom_at": "near k = (0.5, 0.44, −0.5)", "least_direct_gap_eV": 3.21, "least_direct_gap_at": "near k = (0.5, 0.41, 0)", "band_gap_with_spin_orbit_eV": 3.2}, "structure": {"cell": {"a": 10.103, "b": 5.089, "c": 15.186, "beta": 100.41}, "sites": [["C", "2a", 0.0015, 0, 0.4118], ["C", "2a", 0.1085, 0.5182, 0.107], ["C", "2a", 0.1305, 0.4478, 0.0231], ["C", "2a", 0.1714, 0.7418, 0.1492], ["C", "2a", 0.1677, 0.3899, 0.3698], ["C", "2a", 0.2165, 0.5984, 0.9801], ["C", "2a", 0.2432, 0.5409, 0.8937], ["C", "2a", 0.258, 0.8918, 0.1088], ["C", "2a", 0.2801, 0.8184, 0.0247], ["C", "2a", 0.3108, 0.8866, 0.5672], ["C", "2a", 0.3283, 0.6915, 0.855], ["C", "2a", 0.3464, 0.6236, 0.7625], ["C", "2a", 0.3957, 0.9144, 0.9033], ["C", "2a", 0.4316, 0.764, 0.629], ["C", "2a", 0.4383, 0.386, 0.388], ["H", "2a", 0.0069, 0.5869, 0.5237], ["H", "2a", 0.0431, 0.3997, 0.1404], ["H", "2a", 0.0858, 0.3773, 0.6122], ["H", "2a", 0.093, 0.884, 0.4188], ["H", "2a", 0.082, 0.2767, 0.9892], ["H", "2a", 0.154, 0.7995, 0.2148], ["H", "2a", 0.1715, 0.5957, 0.3503], ["H", "2a", 0.1941, 0.3686, 0.4426], ["H", "2a", 0.1942, 0.3753, 0.856], ["H", "2a", 0.2187, 0.8059, 0.5851], ["H", "2a", 0.3088, 0.0629, 0.1412], ["H", "2a", 0.3015, 0.229, 0.6294], ["H", "2a", 0.3151, 0.8332, 0.4981], ["H", "2a", 0.4317, 0.5541, 0.6137], ["H", "2a", 0.4284, 0.3574, 0.4579], ["H", "2a", 0.4308, 0.5952, 0.3712], ["H", "2a", 0.4577, 0.9508, 0.7592], ["O", "2a", 0.292, 0.4239, 0.7255], ["O", "2a", 0.3011, 0.944, 0.3487], ["O", "2a", 0.31, 0.1648, 0.5699], ["O", "2a", 0.3652, 0.9686, 0.9863], ["O", "2a", 0.4757, 0.0621, 0.878], ["N", "2a", 0.4202, 0.7907, 0.7227], ["S", "2a", 0.0043, 0.253, 0.3286], ["S", "2a", 0.2959, 0.2268, 0.3195]], "relaxed_in": "r²SCAN+rVV10", "starting_structure": "a measured one from the Crystallography Open Database"}, "ground_state": {"method": "r²SCAN+rVV10", "program": "dft", "energy_above_hull_meV_per_atom": 208, "band_gap_eV": 2.32, "magnetic_order": "none"}, "notes_on_the_results": {"notes": ["Spin–orbit coupling doesn't change the gap in r²SCAN on this structure, and so is taken not to change HSE06's.", "The remaining notes are on the crystal's structure and ground state.", "Its volume ends 7% smaller than in the measured structure from which it began. The calculation leaves out thermal and zero-point expansion."]}, "run_times": {"this_property": ["HSE06 single point with band energies (80 atoms, 18 k-points, bands at 8 k-points): 45 s on 32 vCPUs (AMD EPYC).", "r²SCAN single point, 2 runs (80 atoms): 9 s (16 k-points) and 22 s (48 k-points) on 16 vCPUs (AMD EPYC).", "r²SCAN single point with band energies, 3 runs (80 atoms, 16 k-points): from 26 s (bands at 45 k-points) to 30 s (bands at 38 k-points) on 16 vCPUs (AMD EPYC), summing to 82 s.", "r²SCAN+SOC single point with band energies (80 atoms, 16 k-points, with a search for the band edges over many further k-points): 2.3 min on 16 vCPUs (AMD EPYC).", "Together these used 91 vCPU-minutes.", "Of these, the runs added for a study of the band edges with spin–orbit coupling (methods run: r²SCAN, r²SCAN+SOC) used 67 vCPU-minutes.", "A calculation may also rest on runs that weren't added for it."]}}